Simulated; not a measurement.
{"formula": "Sc4ZrPd5", "space_group": "P4/mmm", "property": "magnetic ground state among collinear orders", "method": {"name": "r²SCAN", "program": "dft", "known_error": "On metals with no moment on V to Ni or in an f shell in our tests, it told rightly whether a magnet has a net moment or is an antiferromagnet in 4 of 7, gave moments to 7 of 18 that have no magnetic order, and made weak magnets' moments several times too large. Its competing phases and elements may have used any of our builds. Put on one zero, their energies agreed within 0.13 meV per atom in nine of ten, but about one magnetic run in fifty ended in another state."}, "notes": ["The moments are spins alone, and a site's is that within a sphere whose radius is about 0.4 of its atom's shortest bond.", "The polarisation is averaged over about 0.1 eV."], "caution": "Some of these results are doubtful; see the notes after them.", "values": {"magnetic_order": "ferromagnetic", "kind_of_order_is_decided_in_this_method": false, "net_moment_μB_per_formula_unit": 0.67, "magnetisation_T": 0.043, "site_moments_μB": {"Zr": 0.36}, "spin_polarisation_at_fermi_level_percent": 5, "list_of_orders": [{"order": "spins opposed in none of the Zr–Zr pairs at 3.28 Å and half at 16.75 Å", "energy_meV_per_magnetic_atom": -1.0}, {"order": "spins opposed in none of the Zr–Zr pairs at 3.28 Å and all at 16.75 Å", "energy_meV_per_magnetic_atom": -0.9}, {"order": "parallel spins", "energy_meV_per_magnetic_atom": 0}, {"order": "spins opposed in 1/4 of the Zr–Zr pairs at 3.28 Å and none at 16.75 Å", "energy_meV_per_magnetic_atom": 7.4}]}, "structure": {"cell": {"a": 3.282, "c": 16.707}, "sites": [["Sc", "2g", 0, 0, 0.2035], ["Sc", "2g", 0, 0, 0.4013], ["Zr", "1a", 0, 0, 0], ["Pd", "1d", 0.5, 0.5, 0.5], ["Pd", "2h", 0.5, 0.5, 0.1075], ["Pd", "2h", 0.5, 0.5, 0.3032]], "relaxed_in": "r²SCAN", "starting_structure": "a calculated one from the Alexandria database"}, "ground_state": {"method": "r²SCAN", "program": "dft", "energy_above_hull_meV_per_atom": 23}, "notes_on_the_results": {"notes": ["By their coarse meshes of k-points, the list's energies can be several meV off.", "The magnetic order is undecided, since the lowest states are too close to rank with confidence. One of them has opposed spins and no net moment, and the values are for another. DFT often gives a metal weak moments that the real one lacks, so this one's may not be real.", "No state is clearly lower than this one, of those found from nine collinear starts. The list's distances and energies, per Zr, are from rougher runs with fewer k-points, on the structure relaxed from parallel spins. With the two compared states relaxed and with the full k-points, the best other state lies 0.2 meV per Zr lower. That is so slight that parallel spins are shown by convention. The list leaves out the state without moments, which lies at +24."]}}